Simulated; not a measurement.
{"formula": "Sr2InZrO6", "space_group": "P2_1/c", "property": "band gap", "method": {"name": "HSE06, without phonons or spin–orbit coupling", "program": "dft", "known_error": "In our tests HSE06 and r²SCAN disagreed on which magnets are half-metals, as on Co₂MnSi and Co₂FeSi, and we have no test of one spin's gap against measurement."}, "notes": ["HSE06 exaggerates a metal's splitting of the spins, and can make a half-metal of one that really has no such gap, or no moments.", "The calculation keeps the crystal's symmetry, so it could miss a gap that needs orbitals or charges to order, or atoms to pair.", "The remaining notes are on the crystal's structure and ground state.", "r²SCAN can give a metal moments that are too large, or that the real one lacks, and can choose the wrong order."], "caution": "The crystal's structure or ground state is in some doubt; see the notes after the results.", "values": {"band_gap_eV": 0.0, "gap_of_one_spin_eV": 6.17, "sizes_of_the_largest_moments_within_atomic_spheres_μB": {"O": 0.23}}, "structure": {"cell": {"a": 5.804, "b": 5.877, "c": 10.063, "beta": 125.1}, "sites": [["Sr", "4e", 0.2399, 0.0376, 0.7489], ["In", "2a", 0, 0, 0], ["Zr", "2d", 0.5, 0, 0.5], ["O", "4e", 0.1747, 0.2084, 0.4597], ["O", "4e", 0.25, 0.7168, 0.4573], ["O", "4e", 0.3324, 0.0229, 0.2536]], "relaxed_in": "r²SCAN", "starting_structure": "a calculated one from the Alexandria database"}, "ground_state": {"method": "r²SCAN", "program": "dft", "energy_above_hull_meV_per_atom": 106, "band_gap_eV": 0.0, "magnetic_order": "ferromagnetic", "kind_of_order_is_decided_in_this_method": false}, "notes_on_the_results": {"notes": ["The bands touch, cross or nearly do, so any gap is under 0.05 eV.", "The band edges aren't followed once the gap has closed, so how far the bands overlap or have crossed is unknown.", "It is a half-metal in HSE06: the majority spin has a gap of 6.17 eV, with the Fermi level about 0.4 eV above the gap's lower edge.", "In r²SCAN it is a half-metal too.", "The remaining notes are on the crystal's structure and ground state.", "The crystal's carriers and moments are those of holes in its anions' p bands. A functional without exact exchange spreads such holes too far, and so can a hybrid on the same symmetric structure. A real crystal would probably trap them, on single anions or in bonds between two, and not be a magnetic metal."]}, "run_times": {"this_property": ["HSE06 single point with band energies (20 atoms, 60 k-points, bands at 15 k-points, spin-polarised): 2.6 min on 16 vCPUs (AMD EPYC)."]}}